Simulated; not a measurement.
{"material": "P4/nmm ZrS(001) on P6/mmm TaB₂(10-12)", "family": "joints between two conductors", "design": {"substrate": "TaB2", "film": "ZrS", "fit": 1}, "method": "One abrupt interface between two stoichiometric slabs in vacuum, at 0 K, with the film strained to the substrate. Indices are on the axes of each space group's standard setting. Each crystal was relaxed beforehand in r²SCAN+rVV10 in VASP. The learned potential PET-MAD ranked its faces and endings, and with D3 chose the arrangement, and but for magnetic metals and some other magnets set the film's thinning and inner displacements and each slab's far face, which DFT holds as they are. r²SCAN+rVV10 in our DFT code (PAW, 480 eV, dipole correction) relaxed up to 6 Å on each side of the interface, and the same atoms of each slab alone, for up to three pairs of endings. The values are those of the pair with the highest work of separation less the cost of its two cuts, which is the potential's less what the bare slabs gain in DFT.", "check_against_measurements": {"summary": "The works were compared with published values for 30 pairs. The 6 pairs of solid elements, whose values rest on estimated surface energies, were 0.27 J/m² off (root mean square), but the 24 of a metal on a carbide, nitride or boride, mostly measured as liquid drops and then raised by 28% (the median by which the solid metals' calculated surface energies exceed their liquids' measured surface tensions), were 1.3 J/m² too high on average, and their differences hardly beat predicting none (1.15 against 1.26 J/m²). The work functions of 41 faces, nearly all of elements, were 0.31 eV off, and 0.11 eV too low on average. Works between other compounds, and the distance, are unchecked. About a fifth of the library was added after this comparison: most of its magnets, ordered alloys and semimetals, every crystal of over 24 atoms, and those with Pr, Nd or a noble gas.", "properties": {"work of separation": {"bar": "missed, with an error in a change of 1.18 J/m², against a bar of 0.45 and 1.44 for predicting no change", "least_change_taken_as_resolved": "1.45 J/m²"}, "contact potential": {"bar": "missed, with an error in a change of 0.41 eV, against a bar of 0.30 and 0.82 for predicting no change", "least_change_taken_as_resolved": "0.45 eV"}}}, "warnings": ["Nothing tests how far the two crystals would react in time, or whether this interface could be grown. Other faces, endings or oxygen contents can give very different values."], "caution": "Some of these results are doubtful; see the notes after them.", "substrate": {"formula": "TaB2", "space_group": "P6/mmm", "lattice_lengths_A": [3.082, 3.082, 3.31], "face": "(10-12)", "cells_in_the_ending": 1, "outer_planes_before_relaxing": "Ta, B at 0.5 Å, B at 0.9 Å, Ta at 1.4 Å", "on_the_relaxed_bare_face": "each element's outermost atom lies at a depth of 0.0 Å for Ta and 0.0 Å for B", "bare_work_function_eV": 4.16}, "film": {"formula": "ZrS", "space_group": "P4/nmm", "lattice_lengths_A": [3.592, 3.592, 5.526], "face": "(001)", "cells_in_the_ending": 1, "outer_planes_before_relaxing": "S, Zr at 0.6 Å, Zr at 2.7 Å", "on_the_relaxed_bare_face": "each element's outermost atom lies at a depth of 0.0 Å for S and 0.8 Å for Zr", "note": "The lattice lengths are the unstrained crystal's, and the bare levels the strained film's.", "bare_work_function_eV": 3.43}, "fit": "8 cells of ZrS(001) on 5 of TaB₂(10-12), with [100] along [4-2-2-3], in 96.8 Å² and 216 atoms; the film is strained by −2.2% and −4.1% in the plane and +4.3% along its normal", "values": {"work_of_separation_J_per_m2": 1.84, "shortest_distance_across_A": 2.41, "contact_potential_eV": -0.73}, "standard_errors": {}, "definitions": {"work_of_separation_J_per_m2": "The energy to part the interface into two relaxed slabs, with the film still strained.", "shortest_distance_across_A": "The shortest distance between an atom of the substrate and one of the film.", "contact_potential_eV": "The film's work function less the substrate's, on the bare faces that join."}, "search": ["the learned potential PET-MAD, with D3's dispersion, relaxed 32 placings of 2 pairs of endings, and has a work of separation of 1.70 J/m² for this one", "TaB₂ ends, before relaxing and in one cell of its face, in Ta, B at 0.5 Å, B at 0.9 Å, Ta at 1.4 Å", "ZrS ends, before relaxing and in one cell of its face, in S, Zr at 0.6 Å, Zr at 2.7 Å"], "other_endings": ["in the same DFT with TaB₂ ending in B, B at 0.5 Å, Ta at 0.9 Å, B at 1.4 Å, which ranks 0.16 J/m² behind: contact potential −1.55 eV and work of separation 1.78 J/m², with a bare work function of 4.98 eV for TaB₂ and Zr–B nearest across (its joined cell's furthest atom, of Zr, moved 2.45 Å; less sure, for a rearranged joined cell)"], "bonding": "shortest distance across 2.41 Å (Zr–B, the film's atom first); contacts within 1.17 times their covalent radii and 0.7 Å of both atoms' shortest: Zr–B 4.1 per nm² at 2.41–2.64 Å, S–Ta 8.3 per nm² at 2.41–3.14 Å, Zr–Ta 7.2 per nm² at 3.02–3.21 Å", "structure": {"cell_A": [[3.082, 6.281, 0.0], [-12.328, 6.281, 0.0], [0.0, 0.0, 40.96]], "symbols": "B B Ta B B Ta B B Ta B B Ta B B Ta B B Ta B B Ta B B Ta B B Ta B B Ta B B Ta B B Ta B B Ta B B Ta B B Ta B B Ta B B Ta B B Ta B B Ta B B Ta B B Ta B B Ta B B Ta B B Ta B B Ta B B Ta B B Ta B B Ta B B Ta B B Ta B B Ta B B Ta B B Ta B B Ta B B Ta B B Ta B B Ta B B Ta B B Ta B B Ta S Zr Zr S S Zr Zr S S Zr Zr S S Zr Zr S S Zr Zr S S Zr Zr S S Zr Zr S S Zr Zr S S Zr Zr S S Zr Zr S S Zr Zr S S Zr Zr S S Zr Zr S S Zr Zr S S Zr Zr S S Zr Zr S S Zr Zr S S Zr Zr S S Zr Zr S S Zr Zr S S Zr Zr S S Zr Zr S S Zr Zr S S Zr Zr S", "substrate_atoms": 120, "positions_from_the_learned_potential_A": [[-6.16, 10.73, 6.59], [-7.7, 11.52, 6.84], [-7.7, 9.26, 7.42], [-7.7, 6.8, 7.64], [-9.25, 7.55, 8.09], [-9.25, 5.21, 8.77], [-6.16, 9.07, 9.2], [-7.71, 9.86, 9.67], [-7.7, 7.48, 10.1], [-7.7, 11.4, 10.6], [-9.25, 12.16, 11.06], [-6.16, 9.77, 11.51], [-6.17, 7.38, 11.98], [-7.7, 8.13, 12.45], [-10.78, 5.75, 12.93], [-7.7, 9.65, 13.41], [-9.24, 10.41, 13.86], [-6.16, 8.02, 14.32], [-9.25, 5.66, 14.81], [-7.71, 6.43, 15.27], [-7.7, 10.32, 15.73], [-7.71, 8.02, 16.34], [-9.27, 8.74, 16.53], [-9.29, 6.45, 17.03], [-6.16, 4.45, 6.59], [-7.7, 5.24, 6.84], [-4.62, 9.26, 7.42], [-4.62, 6.8, 7.64], [-6.16, 7.55, 8.09], [-6.16, 5.21, 8.77], [-3.08, 9.07, 9.2], [-4.62, 9.86, 9.67], [-4.62, 7.48, 10.1], [-7.7, 5.12, 10.6], [-9.25, 5.88, 11.06], [-6.16, 3.49, 11.51], [-3.09, 7.38, 11.97], [-4.63, 8.13, 12.45], [-7.71, 5.75, 12.94], [-4.63, 9.65, 13.4], [-6.17, 10.41, 13.87], [-3.09, 8.02, 14.28], [-6.17, 5.67, 14.81], [-4.61, 6.44, 15.29], [-7.7, 4.03, 15.69], [-4.6, 8.01, 16.37], [-6.15, 8.7, 16.61], [-6.16, 6.41, 17.02], [-3.08, 4.45, 6.59], [-4.62, 5.24, 6.84], [-4.62, 2.97, 7.42], [-1.54, 6.8, 7.64], [-3.08, 7.55, 8.09], [-3.08, 5.21, 8.77], [-3.08, 2.79, 9.2], [-4.62, 3.58, 9.67], [-1.54, 7.48, 10.1], [-4.62, 5.12, 10.6], [-6.16, 5.88, 11.06], [-3.08, 3.49, 11.51], [0.0, 7.38, 11.97], [-1.54, 8.14, 12.44], [-4.63, 5.75, 12.94], [-4.62, 3.37, 13.39], [-6.17, 4.14, 13.86], [-3.08, 1.75, 14.28], [-3.08, 5.66, 14.81], [-1.53, 6.43, 15.21], [-4.65, 4.06, 15.67], [-1.55, 8.02, 16.16], [-3.06, 8.72, 16.55], [-2.97, 6.4, 17.04], [-9.24, 10.73, 6.59], [1.54, 5.24, 6.84], [-10.79, 9.26, 7.42], [-10.79, 6.8, 7.64], [0.0, 1.27, 8.09], [-9.25, 11.49, 8.77], [-9.25, 9.07, 9.2], [1.54, 3.58, 9.67], [-10.79, 7.48, 10.1], [1.54, 5.12, 10.6], [0.0, 5.88, 11.06], [-9.25, 9.77, 11.51], [-9.24, 7.38, 11.98], [-10.78, 8.13, 12.44], [1.54, 5.74, 12.93], [1.54, 3.36, 13.39], [0.0, 4.13, 13.84], [-9.25, 8.01, 14.3], [-9.24, 11.94, 14.79], [-10.8, 6.45, 15.24], [1.54, 4.03, 15.66], [-10.82, 8.04, 16.34], [-0.05, 2.45, 16.6], [-0.04, 0.11, 17.0], [0.0, 4.45, 6.59], [-1.54, 5.24, 6.84], [-1.54, 2.97, 7.42], [1.54, 6.8, 7.64], [0.0, 7.55, 8.09], [0.0, 5.21, 8.77], [0.0, 2.79, 9.2], [-1.54, 3.58, 9.67], [-1.54, 1.2, 10.1], [-1.54, 5.12, 10.6], [-3.08, 5.88, 11.06], [0.0, 3.49, 11.51], [0.0, 1.1, 11.97], [-1.54, 1.85, 12.44], [-1.54, 5.75, 12.92], [-1.54, 3.37, 13.38], [-3.08, 4.14, 13.85], [-0.0, 1.74, 14.3], [0.0, 5.66, 14.79], [1.54, 6.42, 15.23], [-1.52, 4.04, 15.66], [-1.55, 1.72, 16.15], [-3.09, 2.46, 16.5], [-0.0, 6.48, 17.01], [-8.33, 5.46, 34.37], [-4.47, 9.39, 33.58], [-8.32, 5.46, 31.67], [-4.47, 9.39, 30.85], [-8.32, 5.47, 28.46], [-4.47, 9.39, 27.72], [-8.32, 5.47, 25.71], [-4.47, 9.39, 24.96], [-8.31, 5.47, 22.63], [-4.46, 9.39, 21.88], [-8.41, 5.41, 19.81], [-4.5, 9.42, 19.23], [-5.24, 3.89, 34.37], [-1.39, 7.82, 33.58], [-5.24, 3.89, 31.67], [-1.39, 7.82, 30.85], [-5.24, 3.89, 28.46], [-1.39, 7.82, 27.72], [-5.24, 3.9, 25.71], [-1.39, 7.82, 24.96], [-5.2, 3.86, 22.54], [-1.32, 7.82, 21.7], [-5.26, 3.86, 19.76], [-1.37, 7.76, 19.07], [-2.16, 2.32, 34.37], [1.69, 6.25, 33.58], [-2.16, 2.32, 31.67], [1.69, 6.25, 30.85], [-2.16, 2.32, 28.46], [1.69, 6.25, 27.72], [-2.16, 2.33, 25.71], [1.69, 6.25, 24.96], [-2.19, 2.32, 22.78], [1.67, 6.31, 21.73], [-1.91, 2.52, 18.54], [1.62, 6.3, 19.09], [-11.41, 7.03, 34.37], [-7.56, 10.96, 33.58], [-11.4, 7.03, 31.67], [-7.55, 10.96, 30.85], [-11.4, 7.04, 28.46], [-7.55, 10.96, 27.72], [-11.4, 7.04, 25.71], [-7.55, 10.96, 24.96], [-11.44, 7.06, 22.6], [-7.57, 10.98, 22.02], [-11.35, 6.99, 19.81], [-7.55, 11.02, 18.37], [-6.78, 8.6, 34.37], [-6.01, 6.25, 33.58], [-6.78, 8.6, 31.67], [-6.01, 6.25, 30.85], [-6.78, 8.61, 28.46], [-6.01, 6.25, 27.72], [-6.78, 8.61, 25.71], [-6.01, 6.25, 24.96], [-6.78, 8.6, 22.59], [-5.97, 6.24, 21.97], [-6.81, 8.74, 19.84], [-6.1, 6.28, 19.42], [-3.7, 7.03, 34.37], [-2.93, 4.68, 33.58], [-3.7, 7.03, 31.67], [-2.93, 4.68, 30.85], [-3.7, 7.04, 28.46], [-2.93, 4.68, 27.72], [-3.7, 7.04, 25.71], [-2.93, 4.68, 24.96], [-3.61, 7.02, 22.6], [-2.91, 4.64, 21.75], [-3.79, 7.12, 19.87], [-3.02, 4.78, 19.09], [-0.62, 5.46, 34.37], [0.15, 3.11, 33.58], [-0.62, 5.46, 31.67], [0.15, 3.11, 30.85], [-0.62, 5.47, 28.46], [0.15, 3.11, 27.72], [-0.62, 5.47, 25.71], [0.15, 3.11, 24.96], [-0.62, 5.5, 22.55], [0.07, 3.11, 21.9], [-0.68, 5.36, 19.79], [0.35, 3.12, 19.4], [-9.87, 10.17, 34.37], [-9.1, 7.82, 33.58], [-9.86, 10.18, 31.67], [-9.09, 7.82, 30.85], [-9.86, 10.18, 28.46], [-9.09, 7.82, 27.72], [-9.86, 10.18, 25.71], [-9.09, 7.82, 24.96], [-9.93, 10.2, 22.49], [-9.11, 7.82, 21.86], [-9.68, 10.28, 19.72], [-9.06, 7.84, 19.21]], "relaxed_positions_A": [[-6.16, 10.73, 6.59], [-7.7, 11.52, 6.84], [-7.7, 9.26, 7.42], [-7.7, 6.8, 7.64], [-9.25, 7.55, 8.09], [-9.25, 5.21, 8.77], [-6.16, 9.07, 9.2], [-7.71, 9.86, 9.67], [-7.7, 7.48, 10.1], [-7.7, 11.4, 10.6], [-9.25, 12.16, 11.06], [-6.16, 9.77, 11.51], [-6.17, 7.39, 11.99], [-7.7, 8.14, 12.46], [-10.79, 5.76, 12.93], [-7.7, 9.66, 13.41], [-9.24, 10.43, 13.85], [-6.16, 8.03, 14.32], [-9.25, 5.68, 14.85], [-7.72, 6.44, 15.3], [-7.71, 10.35, 15.69], [-7.71, 8.02, 16.31], [-9.25, 8.77, 16.56], [-9.31, 6.48, 17.13], [-6.16, 4.45, 6.59], [-7.7, 5.24, 6.84], [-4.62, 9.26, 7.42], [-4.62, 6.8, 7.64], [-6.16, 7.55, 8.09], [-6.16, 5.21, 8.77], [-3.08, 9.07, 9.2], [-4.62, 9.86, 9.67], [-4.62, 7.48, 10.1], [-7.7, 5.12, 10.6], [-9.25, 5.88, 11.06], [-6.16, 3.49, 11.51], [-3.09, 7.39, 11.98], [-4.63, 8.15, 12.44], [-7.72, 5.76, 12.94], [-4.63, 9.66, 13.42], [-6.16, 10.42, 13.88], [-3.08, 8.04, 14.29], [-6.17, 5.68, 14.83], [-4.61, 6.45, 15.31], [-7.72, 4.04, 15.7], [-4.6, 8.04, 16.39], [-6.17, 8.72, 16.68], [-6.18, 6.45, 17.03], [-3.08, 4.45, 6.59], [-4.62, 5.24, 6.84], [-4.62, 2.97, 7.42], [-1.54, 6.8, 7.64], [-3.08, 7.55, 8.09], [-3.08, 5.21, 8.77], [-3.08, 2.79, 9.2], [-4.62, 3.58, 9.67], [-1.54, 7.48, 10.1], [-4.62, 5.12, 10.6], [-6.16, 5.88, 11.06], [-3.08, 3.49, 11.51], [-0.0, 7.4, 11.98], [-1.54, 8.15, 12.43], [-4.63, 5.76, 12.94], [-4.63, 3.39, 13.4], [-6.17, 4.15, 13.88], [-3.08, 1.77, 14.28], [-3.08, 5.68, 14.84], [-1.53, 6.45, 15.26], [-4.64, 4.07, 15.67], [-1.54, 8.05, 16.25], [-3.06, 8.74, 16.6], [-2.99, 6.43, 17.06], [-9.24, 10.73, 6.59], [1.54, 5.24, 6.84], [-10.79, 9.26, 7.42], [-10.79, 6.8, 7.64], [0.0, 1.27, 8.09], [-9.25, 11.49, 8.77], [-9.25, 9.07, 9.2], [1.54, 3.58, 9.67], [-10.79, 7.48, 10.1], [1.54, 5.12, 10.6], [0.0, 5.88, 11.06], [-9.25, 9.77, 11.51], [-9.25, 7.39, 11.98], [-10.78, 8.15, 12.44], [1.54, 5.77, 12.9], [1.54, 3.39, 13.39], [0.0, 4.16, 13.84], [-9.25, 8.04, 14.32], [-9.24, 11.98, 14.79], [-10.79, 6.46, 15.27], [1.53, 4.08, 15.64], [-10.81, 8.09, 16.34], [-0.04, 2.52, 16.6], [-0.03, 0.22, 16.97], [0.0, 4.45, 6.59], [-1.54, 5.24, 6.84], [-1.54, 2.97, 7.42], [1.54, 6.8, 7.64], [0.0, 7.55, 8.09], [0.0, 5.21, 8.77], [0.0, 2.79, 9.2], [-1.54, 3.58, 9.67], [-1.54, 1.2, 10.1], [-1.54, 5.12, 10.6], [-3.08, 5.88, 11.06], [0.0, 3.49, 11.51], [0.0, 1.11, 11.98], [-1.54, 1.87, 12.43], [-1.55, 5.77, 12.92], [-1.54, 3.4, 13.39], [-3.08, 4.16, 13.85], [-0.0, 1.78, 14.29], [-0.0, 5.69, 14.81], [1.55, 6.46, 15.23], [-1.53, 4.06, 15.65], [-1.55, 1.76, 16.17], [-3.08, 2.49, 16.55], [0.04, 6.49, 17.05], [-8.2, 5.37, 34.35], [-4.35, 9.3, 33.56], [-8.2, 5.37, 31.65], [-4.35, 9.3, 30.84], [-8.2, 5.37, 28.44], [-4.35, 9.3, 27.7], [-8.2, 5.38, 25.69], [-4.35, 9.3, 24.94], [-8.26, 5.38, 22.76], [-4.33, 9.31, 22.03], [-8.09, 5.4, 19.89], [-4.3, 9.35, 19.29], [-5.12, 3.8, 34.35], [-1.27, 7.73, 33.56], [-5.12, 3.8, 31.65], [-1.27, 7.73, 30.84], [-5.12, 3.8, 28.44], [-1.27, 7.73, 27.7], [-5.12, 3.81, 25.69], [-1.26, 7.73, 24.94], [-5.08, 3.79, 22.66], [-1.21, 7.74, 21.88], [-5.1, 3.83, 19.94], [-1.16, 7.75, 19.24], [-2.04, 2.23, 34.35], [1.81, 6.16, 33.56], [-2.04, 2.23, 31.65], [1.82, 6.16, 30.84], [-2.04, 2.23, 28.44], [1.82, 6.16, 27.7], [-2.04, 2.24, 25.69], [1.82, 6.16, 24.94], [-2.02, 2.21, 22.83], [1.82, 6.19, 21.75], [-1.76, 2.47, 18.6], [1.71, 6.23, 19.14], [-11.28, 6.94, 34.35], [-7.43, 10.87, 33.56], [-11.28, 6.94, 31.65], [-7.43, 10.87, 30.84], [-11.28, 6.95, 28.44], [-7.43, 10.87, 27.7], [-11.28, 6.95, 25.69], [-7.43, 10.87, 24.94], [-11.31, 6.94, 22.57], [-7.46, 10.88, 21.83], [-11.27, 6.94, 19.83], [-7.27, 10.92, 19.09], [-6.66, 8.51, 34.35], [-5.89, 6.16, 33.56], [-6.66, 8.51, 31.65], [-5.89, 6.16, 30.84], [-6.66, 8.52, 28.44], [-5.89, 6.16, 27.7], [-6.66, 8.52, 25.69], [-5.89, 6.16, 24.94], [-6.68, 8.55, 22.65], [-5.88, 6.17, 22.07], [-6.58, 8.57, 19.94], [-5.82, 6.2, 19.4], [-3.58, 6.94, 34.35], [-2.81, 4.59, 33.56], [-3.58, 6.94, 31.65], [-2.81, 4.59, 30.84], [-3.58, 6.95, 28.44], [-2.81, 4.59, 27.7], [-3.58, 6.95, 25.69], [-2.81, 4.59, 24.94], [-3.51, 6.94, 22.77], [-2.79, 4.58, 21.9], [-3.59, 7.08, 19.96], [-2.9, 4.72, 19.13], [-0.5, 5.37, 34.35], [0.27, 3.02, 33.56], [-0.49, 5.37, 31.65], [0.28, 3.02, 30.84], [-0.49, 5.37, 28.44], [0.28, 3.02, 27.7], [-0.49, 5.38, 25.69], [0.28, 3.02, 24.94], [-0.47, 5.4, 22.57], [0.24, 3.02, 21.97], [-0.59, 5.29, 19.88], [0.53, 3.09, 19.49], [-9.74, 10.08, 34.35], [-8.97, 7.73, 33.56], [-9.74, 10.09, 31.65], [-8.97, 7.73, 30.84], [-9.74, 10.09, 28.44], [-8.97, 7.73, 27.7], [-9.74, 10.09, 25.69], [-8.97, 7.73, 24.94], [-9.77, 10.12, 22.76], [-8.97, 7.73, 21.97], [-9.59, 10.18, 18.48], [-8.93, 7.81, 19.37]], "largest_force_eV_per_A": 0.078}, "notes_on_the_results": {"warnings": ["The joined cell has rearranged, moving an atom of Zr in ZrS by 1.5 Å, and another search could end elsewhere."]}, "run_times": ["structure search with the learned potential PET-MAD and D3 (216 atoms): 327 s on 16 vCPUs (Intel Xeon).", "r²SCAN+rVV10 relaxation of a slab in our DFT code, 7 runs (96 to 216 atoms): 78 to 1,671 s each on 16 vCPUs (AMD EPYC, Intel Xeon).", "r²SCAN+rVV10 single point of a slab in our DFT code, 5 runs (96 to 216 atoms): 62 to 314 s each on 16 vCPUs (AMD EPYC, Intel Xeon)."]}